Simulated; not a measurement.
{"formula": "CaScTaIr2", "space_group": "I-4m2", "property": "optical response and colour of a metal", "method": {"name": "r²SCAN", "program": "dft", "known_error": "In our tests on 21 metals, its reflectance near 633 nm missed the measured one by 4 percentage points in the median, but by 19 to 28 in copper, TiN and AuAl₂, and in an earlier test by 38 in VN."}, "notes": ["The spectrum is that of independent particles, without local fields or spin–orbit coupling. The free electrons' damping isn't calculated, but taken as 0.1 eV. The transitions between bands are smeared by 0.1 eV, and their lifetimes, which would smooth peaks and dips, are left out.", "A reflectance is a flat surface's at normal incidence, and the colour is that of its mirror reflection in daylight. They and ε are means over polarisations. The film is free-standing and has that mean ε, and the sunlight is AM1.5G. The sphere is far smaller than the wavelength, and a value for a range is a mean over photon energy.", "The lowest plasmon is taken as the first energy at which ε₁ rises through zero with an ε₂ under 2, or under 5 if that zero is sharp. The strongest peak of energy loss can lie far higher. Over 8 eV ε₁ often grazes zero, so the plasmon can be many eV wide, and another zero could have counted. Its energy hasn't been tested against measurement."], "values": {"unscreened_plasma_energy_of_free_electrons_eV": 2.97, "least_unscreened_plasma_energy_over_polarisations_eV": 2.73, "polarisation_of_plasmon_and_onset": "along c", "lowest_plasmon_eV": 11.37, "interband_onset_eV": null, "reflectance_percent": {"450 nm": 41, "550 nm": 45, "633 nm": 44, "650 nm": 45}, "permittivity_at_633_nm": {"ε1": 3.8, "ε2": 14}, "interband_ε2": {"0.5 eV": 63, "0.75 eV": 32, "1 eV": 26, "1.25 eV": 18, "1.5 eV": 17, "2 eV": 14, "3 eV": 11, "5 eV": 12}, "colour_CIELAB": {"L*": 72, "a*": -2, "b*": 3, "C*": 4}, "sunlight_absorbed_by_an_opaque_piece_percent": 50, "daylight_through_a_10_nm_film_percent": 31, "width_of_hyperbolic_range_eV": 0.0, "absorption_of_a_small_sphere_in_water_um2_per_um3": {"400 to 700 nm": 16, "700 to 1350 nm": 7.1}, "mean_interband_ε2_from_800_to_2500_nm": 27}, "structure": {"cell": {"a": 4.369, "c": 10.952}, "sites": [["Ca", "2a", 0, 0, 0], ["Sc", "2c", 0, 0.5, 0.25], ["Ta", "2d", 0, 0.5, 0.75], ["Ir", "4e", 0, 0, 0.3819]], "relaxed_in": "r²SCAN", "starting_structure": "a calculated one from the Alexandria database"}, "ground_state": {"method": "r²SCAN", "program": "dft", "energy_above_hull_meV_per_atom": 67, "magnetic_order": "none"}, "notes_on_the_results": {"notes": ["The free electrons' plasma energy is 2.97 eV (2.7 across c and 3.4 along c). The plasmon is given for light polarised along c, where the crystal conducts best. That polarisation's ε₁ first rises through zero at 1.54 eV, but with an ε₂ of 15 that is too damped to count as a plasmon. The lowest zero that is sharp, or has little loss, is the plasmon at 11.37 eV.", "For light polarised along c, the ε₂ of the transitions between bands is already over 1 at 0.3 eV, the lowest energy that is looked at, so no onset is given. A clear window, in which it stays under 1 just above the plasmon, is looked for only where the plasmon lies under 5 eV.", "At 633 nm, depending on the polarisation, it reflects 42% across c and 47% along c, a contrast of 4 points by the unrounded values.", "The absorption of a small sphere of it in water has no strong, clear peak between 0.5 and 5 eV, but rises to 43 μm² per μm³ by 5 eV. The sphere's plasmon needs ε₁ near −3.5 and a small ε₂.", "From 4.39 eV to 5.09 eV, ε₁ is negative for one polarisation and positive for another, and that is the widest of several such stretches. But to count as hyperbolic it has to be larger in size than ε₂ in both, and no such range is 0.05 eV wide. Within that stretch it comes nearest at 4.84 eV, where ε is 3.0 + 13i across c and −2.4 + 11i along c."]}, "run_times": {"this_property": ["r²SCAN single point with independent-particle optics (5 atoms, 576 k-points, 91 bands, k·p interpolation between the k-points): 75 s on 4 vCPUs (AMD EPYC)."]}}